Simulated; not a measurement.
{"material": "amorphous Si₀.₈Tm₀.₂O₁.₉ on In₂AsP", "family": "amorphous insulators on silicon, germanium and other cubic channels", "design": {"channel": "In2AsP", "host": "Si", "guest": "Tm", "share": 0.2, "nitrogen": 0}, "what": "one cell of amorphous Si₀.₈Tm₀.₂O₁.₉", "formula": "Tm8O76Si32", "method": "Quenched from the melt with the learned potential PET-MAD, which also gave the vibrations, and relaxed with its cell in r²SCAN (our DFT code). The gap with vibrations is from one snapshot, so its difference from the gap at rest is noisy. A gap is at Γ. It passes over one filled level for every 20 anions, and up to as many empty ones that are spread over fewer than ten atoms. The optical permittivity is from r²SCAN in VASP.", "check_against_measurements": {"summary": "This method failed its check, against internal photoemission from one group on 12 channels and photoemission from seven groups on silicon. Between channels, a change in the insulator's conduction edge over the channel's valence edge was 0.68 eV off (root mean square), where 0.5 was allowed and predicting no change gives 0.70. A change of insulator was 0.69 eV off for electrons, against 0.64, and 0.87 for holes, against 0.92. Without silica, both were about twice as far off as predicting no change. Against internal photoemission, the conduction edges of insulators other than silica lay 0.5 eV too low on silicon, on average, and 0.5 eV too high on germanium. Barriers for holes were 0.7 eV too high on average, and Al₂O₃'s and HfO₂'s on silicon 0.9 to 2.3 eV too high. Nine of the alloy channels weren't compared, SiGe among them. The channel's gap, which the barrier for electrons subtracts, is unchecked, as are the density, the permittivity and the bonds.", "properties": {}}, "known_limit": "Where our DFT code holds a lanthanide's 4f shell in the core, it uses pslibrary's PAW files with an added f projector. That projector was set by agreement with VASP, so a repeat in VASP isn't wholly independent.", "caveats": ["The learned potential treated Tm as Lu. DFT has Tm with its 4f shell in the core, so the edges leave out any 4f levels.", "By our own rule, a cell is partly crystallised if its cations' strongest Bragg peak is over half a perfect crystal's. Glassy ones have 0.15 to 0.4 of it, and some lie between.", "The hybrid's gaps of these glasses can miss those of real films by about 2 eV either way. Silica's is 9.9 eV against a measured 8.9 (Afanas'ev and Stesmans, 2000)."], "quench_ps": 13.8, "partly_crystallised": false, "density_g_cm3": 3.242, "optical_permittivity_zz": 2.291, "gap_ev": {"r2scan": 5.089, "hse06": 6.164, "dielectric_dependent_pbe0": 8.767, "dielectric_dependent_pbe0_with_vibrations": 8.704}, "cations": {"Si": {"anions_around": 4.0, "median_bond_angstrom": 1.618}, "Tm": {"anions_around": 6.125, "median_bond_angstrom": 2.233}}, "largest_force_left_ev_angstrom": 0.035, "structure_from_learned_potential": {"lattice_angstrom": [[12.052, 0.0, 0.0], [0.0, 12.052, 0.0], [0.0, 0.0, 12.052]], "sites_fractional": [["Si", 0.9384, 0.3432, 0.6589], ["O", 0.1558, 0.3039, 0.9001], ["O", 0.432, 0.414, 0.4575], ["O", 0.9633, 0.7809, 0.1876], ["O", 0.8087, 0.5587, 0.4929], ["O", 0.2729, 0.7001, 0.8868], ["Si", 0.115, 0.5004, 0.1317], ["Si", 0.3817, 0.3134, 0.3926], ["O", 0.3349, 0.4474, 0.8686], ["Tm", 0.0942, 0.2095, 0.4634], ["O", 0.2028, 0.4916, 0.0281], ["O", 0.0484, 0.2672, 0.6369], ["Tm", 0.3915, 0.58, 0.4776], ["Tm", 0.2503, 0.7222, 0.7133], ["O", 0.2433, 0.3134, 0.4032], ["O", 0.3404, 0.5508, 0.6658], ["O", 0.4326, 0.4912, 0.1311], ["Tm", 0.3871, 0.0798, 0.287], ["O", 0.6472, 0.0671, 0.8283], ["O", 0.878, 0.7359, 0.3862], ["Si", 0.1746, 0.9909, 0.4236], ["Si", 0.3649, 0.4335, 0.7326], ["O", 0.8467, 0.345, 0.5632], ["O", 0.4879, 0.9927, 0.4069], ["Si", 0.7107, 0.1047, 0.9429], ["Si", 0.8898, 0.9555, 0.8792], ["O", 0.1565, 0.4271, 0.2377], ["O", 0.7496, 0.7806, 0.2109], ["O", 0.8845, 0.6248, 0.0203], ["O", 0.3977, 0.0842, 0.645], ["O", 0.5405, 0.1394, 0.2397], ["O", 0.194, 0.0944, 0.3432], ["O", 0.3575, 0.7488, 0.1034], ["O", 0.7005, 0.3812, 0.772], ["Si", 0.7385, 0.8904, 0.5406], ["Si", 0.8524, 0.6835, 0.5069], ["O", 0.3505, 0.9669, 0.1678], ["O", 0.9983, 0.4525, 0.0877], ["O", 0.9607, 0.6749, 0.5865], ["Si", 0.8751, 0.4947, 0.0535], ["Si", 0.2898, 0.8643, 0.1137], ["O", 0.243, 0.8953, 0.9877], ["Tm", 0.5263, 0.1117, 0.546], ["O", 0.4935, 0.4013, 0.718], ["O", 0.2796, 0.7142, 0.5322], ["O", 0.955, 0.124, 0.4158], ["Si", 0.2462, 0.3821, 0.9535], ["Si", 0.6772, 0.9522, 0.7651], ["O", 0.1902, 0.056, 0.5468], ["O", 0.81, 0.9322, 0.7693], ["Si", 0.1675, 0.4245, 0.3702], ["Si", 0.1802, 0.7981, 0.9189], ["Si", 0.7927, 0.3362, 0.8567], ["Tm", 0.383, 0.622, 0.9954], ["O", 0.8305, 0.429, 0.9451], ["Si", 0.52, 0.5535, 0.2229], ["O", 0.6024, 0.4532, 0.2555], ["O", 0.2759, 0.9035, 0.4111], ["Si", 0.9317, 0.9941, 0.4146], ["Si", 0.5408, 0.8732, 0.3842], ["Si", 0.6052, 0.2016, 0.1459], ["O", 0.4612, 0.7956, 0.4682], ["Si", 0.0838, 0.7494, 0.1409], ["O", 0.1358, 0.8248, 0.7971], ["O", 0.1747, 0.8358, 0.1862], ["O", 0.3101, 0.893, 0.6288], ["O", 0.3885, 0.3113, 0.2553], ["O", 0.6544, 0.9577, 0.6282], ["O", 0.6512, 0.4367, 0.5648], ["O", 0.735, 0.7042, 0.8904], ["O", 0.1242, 0.6033, 0.7025], ["O", 0.6185, 0.8216, 0.0382], ["O", 0.2241, 0.5236, 0.4399], ["O", 0.3201, 0.3186, 0.0472], ["O", 0.5295, 0.2983, 0.0863], ["O", 0.6342, 0.1126, 0.05], ["Si", 0.7664, 0.4316, 0.4954], ["O", 0.4197, 0.1946, 0.4342], ["O", 0.9874, 0.0404, 0.8554], ["Tm", 0.1635, 0.4584, 0.6033], ["Tm", 0.0884, 0.1712, 0.8064], ["O", 0.7594, 0.2276, 0.9234], ["O", 0.7667, 0.7635, 0.5755], ["O", 0.901, 0.2988, 0.7807], ["O", 0.8736, 0.9395, 0.3056], ["O", 0.8054, 0.014, 0.9685], ["O", 0.8498, 0.9606, 0.5185], ["O", 0.4553, 0.6067, 0.322], ["O", 0.7979, 0.4727, 0.1615], ["O", 0.5458, 0.8339, 0.2567], ["O", 0.1094, 0.6231, 0.1819], ["O", 0.5862, 0.6448, 0.1504], ["O", 0.0541, 0.9321, 0.4272], ["O", 0.6026, 0.8556, 0.8187], ["Si", 0.6148, 0.7602, 0.9152], ["Si", 0.9911, 0.6075, 0.6982], ["O", 0.9794, 0.472, 0.6718], ["O", 0.0922, 0.7419, 0.0064], ["O", 0.6117, 0.2335, 0.6283], ["O", 0.5183, 0.6718, 0.906], ["Si", 0.7228, 0.3951, 0.2426], ["O", 0.0617, 0.3891, 0.445], ["Si", 0.8664, 0.7045, 0.9123], ["Si", 0.4178, 0.3535, 0.131], ["Si", 0.624, 0.7742, 0.1638], ["Si", 0.2788, 0.03, 0.6538], ["O", 0.2725, 0.3515, 0.6813], ["O", 0.6669, 0.8774, 0.4285], ["O", 0.9258, 0.6437, 0.8063], ["O", 0.7681, 0.3875, 0.3691], ["Si", 0.3345, 0.8311, 0.5074], ["O", 0.9118, 0.83, 0.9263], ["O", 0.7135, 0.2718, 0.1908], ["Si", 0.6118, 0.3579, 0.6701], ["Si", 0.8647, 0.8092, 0.272], ["O", 0.2115, 0.0676, 0.7589]]}, "structure_after_r2scan": {"lattice_angstrom": [[12.259, -0.084, 0.046], [-0.084, 12.219, -0.128], [0.046, -0.128, 11.855]], "sites_fractional": [["Si", 0.9364, 0.3465, 0.661], ["O", 0.156, 0.3045, 0.8988], ["O", 0.4266, 0.4141, 0.461], ["O", 0.9686, 0.7759, 0.1922], ["O", 0.8015, 0.5599, 0.4929], ["O", 0.271, 0.6954, 0.8858], ["Si", 0.1116, 0.5008, 0.1302], ["Si", 0.3787, 0.315, 0.3904], ["O", 0.3315, 0.4495, 0.8662], ["Tm", 0.0987, 0.2067, 0.4649], ["O", 0.2018, 0.4899, 0.0282], ["O", 0.0431, 0.2692, 0.6396], ["Tm", 0.3876, 0.5787, 0.474], ["Tm", 0.2503, 0.7238, 0.7099], ["O", 0.2419, 0.312, 0.395], ["O", 0.3358, 0.5505, 0.6642], ["O", 0.4408, 0.4917, 0.1234], ["Tm", 0.385, 0.0777, 0.2858], ["O", 0.6523, 0.0649, 0.8305], ["O", 0.8743, 0.7338, 0.3871], ["Si", 0.1754, 0.9889, 0.4237], ["Si", 0.362, 0.4346, 0.728], ["O", 0.8454, 0.3516, 0.5653], ["O", 0.4961, 0.9987, 0.3991], ["Si", 0.7144, 0.1054, 0.9461], ["Si", 0.8889, 0.9546, 0.8826], ["O", 0.1467, 0.4227, 0.2335], ["O", 0.7552, 0.7801, 0.2078], ["O", 0.8751, 0.6288, 0.0245], ["O", 0.3955, 0.0824, 0.6419], ["O", 0.5314, 0.1501, 0.2375], ["O", 0.1935, 0.0905, 0.3427], ["O", 0.3584, 0.7391, 0.1053], ["O", 0.6903, 0.3789, 0.7826], ["Si", 0.7397, 0.8901, 0.54], ["Si", 0.8456, 0.6833, 0.5084], ["O", 0.358, 0.9542, 0.1726], ["O", 0.9954, 0.4617, 0.0804], ["O", 0.9509, 0.674, 0.5892], ["Si", 0.8718, 0.5002, 0.0559], ["Si", 0.2942, 0.8531, 0.1188], ["O", 0.2475, 0.8863, 0.9936], ["Tm", 0.5231, 0.1174, 0.5422], ["O", 0.4891, 0.4053, 0.7186], ["O", 0.2852, 0.7172, 0.5256], ["O", 0.9616, 0.1165, 0.4235], ["Si", 0.246, 0.3828, 0.9523], ["Si", 0.6801, 0.9506, 0.7663], ["O", 0.19, 0.0551, 0.5493], ["O", 0.8099, 0.9289, 0.7723], ["Si", 0.1658, 0.42, 0.3667], ["Si", 0.182, 0.7927, 0.922], ["Si", 0.7864, 0.3371, 0.8613], ["Tm", 0.3853, 0.6181, 0.9877], ["O", 0.8229, 0.4322, 0.9492], ["Si", 0.5251, 0.5543, 0.2185], ["O", 0.6042, 0.4566, 0.2534], ["O", 0.2789, 0.9077, 0.4105], ["Si", 0.9372, 0.9882, 0.4187], ["Si", 0.5454, 0.879, 0.3814], ["Si", 0.6013, 0.2061, 0.1432], ["O", 0.4631, 0.8077, 0.4667], ["Si", 0.0874, 0.745, 0.1459], ["O", 0.1402, 0.8235, 0.8001], ["O", 0.1802, 0.828, 0.1931], ["O", 0.3066, 0.8943, 0.6293], ["O", 0.3911, 0.3217, 0.2522], ["O", 0.6589, 0.9586, 0.6286], ["O", 0.6513, 0.4377, 0.5726], ["O", 0.7368, 0.7041, 0.8821], ["O", 0.1213, 0.6102, 0.6918], ["O", 0.6252, 0.8187, 0.0355], ["O", 0.223, 0.5199, 0.4359], ["O", 0.3227, 0.3219, 0.0423], ["O", 0.5291, 0.298, 0.0781], ["O", 0.6346, 0.1124, 0.0523], ["Si", 0.7632, 0.4333, 0.4997], ["O", 0.4133, 0.1977, 0.433], ["O", 0.9867, 0.0369, 0.8544], ["Tm", 0.161, 0.4582, 0.6032], ["Tm", 0.0861, 0.1692, 0.8058], ["O", 0.7606, 0.228, 0.9279], ["O", 0.7601, 0.764, 0.5746], ["O", 0.8926, 0.3048, 0.7818], ["O", 0.8797, 0.9353, 0.3067], ["O", 0.8081, 0.0185, 0.9724], ["O", 0.8541, 0.9541, 0.5219], ["O", 0.4598, 0.6058, 0.3203], ["O", 0.802, 0.4744, 0.1693], ["O", 0.5525, 0.8327, 0.2538], ["O", 0.1113, 0.6209, 0.1858], ["O", 0.5937, 0.6441, 0.1485], ["O", 0.0576, 0.928, 0.4287], ["O", 0.605, 0.8541, 0.8162], ["Si", 0.6185, 0.7584, 0.9098], ["Si", 0.9903, 0.6088, 0.6978], ["O", 0.9818, 0.4731, 0.675], ["O", 0.0923, 0.7389, 0.0087], ["O", 0.6059, 0.2376, 0.6307], ["O", 0.521, 0.672, 0.9005], ["Si", 0.721, 0.3976, 0.2436], ["O", 0.0647, 0.384, 0.447], ["Si", 0.8643, 0.7064, 0.9145], ["Si", 0.4214, 0.3562, 0.125], ["Si", 0.6314, 0.7723, 0.1616], ["Si", 0.2778, 0.0298, 0.6554], ["O", 0.2715, 0.3524, 0.6747], ["O", 0.6694, 0.8816, 0.4261], ["O", 0.931, 0.6442, 0.8119], ["O", 0.7608, 0.3852, 0.3725], ["Si", 0.3369, 0.835, 0.5046], ["O", 0.9085, 0.8316, 0.9318], ["O", 0.7083, 0.2764, 0.1881], ["Si", 0.6071, 0.3603, 0.6757], ["Si", 0.8677, 0.8063, 0.2725], ["O", 0.2124, 0.0694, 0.7633]]}, "run_times": ["r²SCAN and HSE06 on the channel's crystal in our DFT code (8 atoms): 118 s on 16 vCPUs (AMD EPYC).", "melt, quench and vibrations of the glass with PET-MAD, 6 runs (116 atoms): 1,670 to 2,416 s each on 4 vCPUs (AMD EPYC, Intel Xeon).", "r²SCAN relaxation of the glass in our DFT code, 6 runs (116 atoms): 146 to 759 s each on 16 vCPUs (AMD EPYC, Intel Xeon).", "levels of the glass in our DFT code, once with HSE06 and twice with dielectric-dependent PBE0, 6 runs (116 atoms): 254 to 1,258 s each on 16 vCPUs (AMD EPYC, Intel Xeon).", "melt and quench of the insulator on the channel with PET-MAD, 10 runs (274 atoms): 614 to 1,724 s each on 16 vCPUs (AMD EPYC, Intel Xeon).", "r²SCAN relaxation of the stack in our DFT code, 10 runs (274 atoms): 317 to 895 s each on 16 vCPUs (AMD EPYC, Intel Xeon)."]}